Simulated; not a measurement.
{"material": "amorphous Ge₄₈Te₃₇S₁₅", "family": "selector and phase-change alloys", "design": {"base": "Ge", "second": "S", "second_percent": 15, "third": "Te", "third_percent": 37, "fourth": null, "fourth_percent": 0}, "nominal_atomic_percent": {"Ge": 48.0, "S": 15.0, "Te": 37.0}, "method": "One cell of this glass, which learned potentials quenched from the melt and DFT then relaxed. One cell's values scatter about the glass's. The melts were cooled under a load, which was chosen to bring six trial glasses near their measured densities. So fast a quench leaves more disorder than a real glass has, and the composition may really crystallise or unmix. The cells were relaxed in r²SCAN+rVV10 at one k-point, without spin, first by VASP and then more tightly by our DFT code, which moved this cell's atoms by up to 0.07 Å. The density, the neighbours, the spectrum and HSE06's levels are our DFT code's, of the cells as it left them. The moduli, the formation energy and any dielectric constant are VASP's, of the cells as VASP had left them. A cell counts as relaxed if no force is over 0.15 eV/Å. A learned potential proposes how the ions follow a strain or a field, and directions in which it slides are pinned. That can leave one cell's modulus a fifth too high. The moduli are Voigt's averages, an upper bound. Neighbours are counted within 0.4 Å of the sum of their covalent radii but not across four-membered rings, and their means are over the atoms. The mean bond length averages each kind of bond's median. The formation energy is from the elements' crystals and molecules, whose runs had their own cutoff and k-meshes, with no correction. The electrons' responses are plain r²SCAN's. The spectrum is our DFT code's, of independent electrons on a 2×2×2 mesh, with the empty bands raised by HSE06's shift. Tauc's line is fitted where α is 100,000 to 400,000 per cm. The index is at 1550 nm, from that spectrum alone. The index leaves out the defects' absorption, below the Tauc gap or under 0.25 eV in r²SCAN. A nearly gapless cell's index can be a fifth from the others'. In plain r²SCAN this cell's gap is 0.32 eV at Γ, but it has none on the spectrum's mesh, so a gap at Γ overstates its band gap.", "check_against_measurements": {"summary": "Against measurements on chalcogenide films and glasses, this method's mean error, and its root-mean-square error in a change, were: density 3% low and 4% (32 cases, and 1 with no value); Young's modulus 14% low and 20% (32 cases); index 7% high and 11% (18 cases); dielectric constant κ 4% high and 24% (8 cases, and 2 with no value); Tauc gap 22% low and 29% (27 cases). Over amorphous materials of all sorts, they were 1% high and 2% for 50 bond lengths, and 1% high and 13% for 53 coordination numbers. Between like materials the Tauc gap did no better than predicting no change. There were too few cases to judge dielectric constant κ. No formation energy or thermal conductivity was compared. The check didn't have our DFT code's relaxation, spectra and levels, so the errors with those are untested.", "properties": {"density": {"bar": "met", "least_change_taken_as_resolved": "10%"}, "Young's modulus": {"bar": "missed, with an error in a change of 20%, against a bar of 13% and 44% for predicting no change", "least_change_taken_as_resolved": "22%"}, "refractive index": {"bar": "missed, with an error in a change of 11%, against a bar of 3.5% and 22% for predicting no change", "least_change_taken_as_resolved": "13%"}, "mean bond length": {"bar": "missed, with an error in a change of 2.7% among films, against a bar of 2% and 22% for predicting no change", "least_change_taken_as_resolved": "4%"}, "mean coordination number": {"bar": "missed, with an error in a change of 13% (15% among films), against a bar of 10% and 69% for predicting no change", "least_change_taken_as_resolved": "17%"}}, "failed": {"Tauc gap, between like materials": "an error in a change of 29%, against a bar of 9% and 24% for predicting no change"}}, "atoms_in_the_cell": {"Ge": 48, "S": 15, "Te": 37}, "density_g_per_cm3": 5.115, "youngs_modulus_gpa": null, "mean_coordination": 2.94, "mean_bond_length_angstrom": 2.62, "formation_energy_ev_per_atom": -0.01, "refractive_index": 4.344, "tauc_gap_ev": 0.361, "bulk_modulus_gpa": null, "shear_modulus_gpa": null, "hse06_gap_between_levels_at_gamma_ev": 0.457, "failures": ["It gave no response to a field. As VASP had left it, its gap in r²SCAN is under 0.25 eV, which is too narrow for a finite field."], "structure_from_the_learned_potential": {"cubic_cell_side_angstrom": 14.121, "positions_angstrom": {"Ge": [[2.119, 7.613, 12.428], [9.794, 3.028, 4.065], [7.986, 7.091, 5.009], [2.063, 0.897, 12.299], [0.15, 7.818, 9.727], [0.305, 11.979, 13.194], [2.215, 6.254, 9.041], [13.6, 3.317, 2.895], [5.736, 7.932, 10.89], [5.128, 6.919, 0.953], [11.956, 6.874, 3.957], [3.116, 10.193, 1.297], [13.017, 0.813, 14.112], [9.107, 1.939, 1.63], [1.562, 6.64, 2.135], [11.33, 7.228, 1.543], [2.885, 12.661, 6.833], [0.506, 13.115, 5.76], [9.62, 13.947, 6.708], [8.685, 13.116, 3.109], [13.785, 3.445, 10.377], [1.481, 2.1, 7.573], [7.573, 7.371, 0.888], [9.304, 10.233, 4.625], [9.129, 10.163, 12.522], [6.692, 4.902, 8.42], [9.027, 2.019, 7.704], [9.918, 11.435, 7.233], [6.863, 13.465, 0.03], [5.438, 6.125, 5.177], [4.931, 8.887, 7.676], [1.971, 1.834, 5.171], [6.249, 2.575, 5.615], [1.672, 13.609, 1.913], [6.442, 12.764, 7.928], [8.659, 12.077, 10.987], [13.647, 9.711, 7.238], [11.107, 6.013, 12.636], [3.808, 3.03, 2.127], [8.243, 9.837, 0.767], [0.725, 12.419, 9.577], [6.954, 3.044, 11.462], [9.404, 2.137, 11.348], [13.826, 10.136, 3.098], [12.005, 8.767, 10.417], [8.188, 8.126, 11.424], [5.419, 1.481, 0.189], [3.38, 2.122, 9.208]], "S": [[4.674, 9.579, 9.783], [5.062, 4.372, 6.794], [8.166, 6.499, 12.998], [5.171, 1.7, 12.018], [13.952, 0.012, 12.051], [1.277, 9.271, 11.055], [8.185, 11.201, 8.882], [0.302, 0.655, 4.196], [1.96, 2.909, 10.942], [8.618, 3.568, 6.08], [7.572, 13.364, 5.953], [7.333, 9.108, 4.145], [13.641, 12.846, 1.194], [7.421, 0.936, 2.934], [1.479, 10.881, 7.928]], "Te": [[0.894, 8.747, 0.488], [1.264, 2.133, 0.486], [3.291, 13.532, 9.514], [3.568, 4.96, 0.185], [4.765, 8.823, 13.23], [4.097, 7.909, 3.099], [6.709, 1.697, 8.8], [6.007, 4.202, 3.361], [10.873, 0.543, 4.528], [0.386, 4.478, 7.866], [10.465, 13.885, 10.708], [10.562, 3.308, 9.284], [10.547, 8.018, 5.882], [12.049, 4.404, 4.951], [10.471, 10.085, 2.131], [11.642, 9.612, 12.886], [11.96, 11.053, 9.049], [2.097, 11.227, 3.624], [11.063, 3.275, 13.061], [9.511, 13.564, 0.411], [0.248, 7.772, 4.475], [1.915, 4.175, 3.989], [13.329, 5.264, 1.101], [4.846, 5.512, 10.397], [6.41, 11.463, 1.76], [3.007, 12.427, 13.75], [6.27, 12.416, 11.788], [13.632, 0.337, 7.955], [13.796, 5.916, 11.632], [5.01, 10.999, 6.151], [12.623, 11.43, 5.278], [10.077, 6.934, 10.002], [7.344, 3.295, 0.152], [7.216, 7.67, 7.727], [4.135, 0.535, 4.841], [9.12, 5.898, 2.379], [2.984, 7.439, 6.759]]}}, "structure_relaxed_by_dft": {"cubic_cell_side_angstrom": 14.129, "positions_angstrom": {"Ge": [[1.939, 7.721, 12.312], [9.901, 3.057, 4.065], [7.9, 7.201, 5.292], [1.93, 0.927, 12.341], [0.154, 7.761, 9.555], [0.287, 12.01, 13.273], [2.4, 6.344, 9.143], [13.653, 3.491, 2.761], [5.656, 7.824, 10.887], [5.14, 6.882, 0.94], [12.118, 6.879, 4.459], [3.153, 10.279, 1.236], [12.985, 0.856, 0.183], [9.322, 1.762, 1.587], [1.661, 6.804, 2.069], [11.263, 7.079, 2.18], [2.807, 12.813, 7.062], [0.552, 13.254, 5.75], [9.54, 13.932, 6.721], [8.841, 13.02, 3.081], [13.855, 3.42, 10.377], [1.498, 2.165, 7.596], [7.598, 7.277, 0.802], [9.583, 10.235, 4.761], [9.175, 9.995, 12.397], [6.685, 4.816, 8.3], [9.005, 2.044, 7.638], [9.787, 11.433, 7.261], [6.961, 13.369, 0.017], [5.501, 6.169, 5.015], [4.891, 9.012, 7.721], [2.014, 1.975, 5.167], [6.304, 2.596, 5.47], [1.74, 13.679, 1.977], [6.384, 12.858, 7.974], [8.644, 11.983, 10.955], [13.566, 9.841, 7.203], [10.996, 5.865, 12.574], [3.774, 3.072, 2.093], [8.358, 9.696, 0.64], [0.48, 12.574, 9.586], [6.947, 3.084, 11.468], [9.403, 2.078, 11.255], [13.863, 10.266, 3.08], [11.864, 8.521, 10.125], [8.104, 7.985, 11.389], [5.423, 1.368, 0.155], [3.34, 2.173, 9.338]], "S": [[4.528, 9.505, 9.865], [5.066, 4.429, 6.601], [8.052, 6.326, 12.927], [5.204, 1.644, 11.992], [13.852, 0.085, 12.181], [0.92, 9.344, 11.028], [8.072, 11.189, 8.848], [0.354, 0.767, 4.152], [1.982, 3.002, 11.116], [8.668, 3.617, 6.018], [7.482, 13.355, 5.972], [7.497, 9.302, 4.477], [13.711, 12.868, 1.293], [7.583, 0.814, 2.892], [1.396, 11.063, 8.004]], "Te": [[0.882, 8.916, 0.478], [1.196, 2.268, 0.529], [3.044, 13.659, 9.875], [3.581, 4.967, 0.115], [4.746, 8.768, 13.222], [4.12, 7.967, 3.086], [6.613, 1.903, 8.672], [6.044, 4.287, 3.204], [10.894, 0.547, 4.575], [0.551, 4.612, 7.957], [10.446, 13.796, 10.61], [10.749, 3.111, 9.145], [10.748, 8.122, 6.258], [12.263, 4.319, 5.044], [10.775, 9.672, 1.918], [11.654, 9.234, 12.651], [11.794, 11.005, 9.042], [2.19, 11.304, 3.603], [11.111, 3.135, 12.994], [9.665, 13.399, 0.328], [0.372, 7.913, 4.451], [1.923, 4.316, 3.957], [13.156, 5.581, 1.023], [4.838, 5.313, 10.31], [6.595, 11.316, 1.736], [2.988, 12.501, 13.726], [6.272, 12.322, 11.794], [13.545, 0.468, 7.86], [13.687, 5.89, 11.556], [4.866, 11.162, 6.225], [12.688, 11.574, 5.27], [9.881, 6.656, 9.95], [7.484, 3.052, 0.107], [7.141, 7.761, 7.854], [4.142, 0.576, 4.884], [9.065, 5.759, 2.337], [3.035, 7.488, 6.796]]}}, "structure_as_vasp_had_left_it": {"cubic_cell_side_angstrom": 14.139, "positions_angstrom": {"Ge": [[1.918, 7.727, 12.31], [9.914, 3.061, 4.064], [7.918, 7.203, 5.29], [1.936, 0.921, 12.366], [0.141, 7.763, 9.549], [0.3, 12.011, 13.301], [2.409, 6.364, 9.15], [13.661, 3.474, 2.79], [5.659, 7.833, 10.894], [5.138, 6.882, 0.937], [12.127, 6.881, 4.461], [3.152, 10.282, 1.246], [12.987, 0.86, 0.17], [9.354, 1.757, 1.591], [1.659, 6.794, 2.06], [11.275, 7.074, 2.177], [2.804, 12.814, 7.084], [0.552, 13.255, 5.758], [9.553, 13.946, 6.735], [8.848, 13.03, 3.097], [13.876, 3.411, 10.378], [1.531, 2.149, 7.605], [7.596, 7.283, 0.81], [9.58, 10.247, 4.734], [9.173, 10.01, 12.41], [6.686, 4.826, 8.282], [9.013, 2.056, 7.636], [9.792, 11.438, 7.263], [6.969, 13.384, 0.022], [5.51, 6.17, 5.005], [4.895, 9.03, 7.723], [2.029, 1.966, 5.166], [6.303, 2.585, 5.459], [1.727, 13.697, 2.0], [6.388, 12.879, 7.985], [8.651, 12.004, 10.967], [13.57, 9.843, 7.202], [11.004, 5.879, 12.593], [3.772, 3.06, 2.089], [8.354, 9.706, 0.646], [0.474, 12.577, 9.601], [6.939, 3.093, 11.469], [9.415, 2.094, 11.246], [13.865, 10.27, 3.077], [11.861, 8.525, 10.129], [8.107, 7.997, 11.395], [5.45, 1.388, 0.175], [3.363, 2.154, 9.368]], "S": [[4.527, 9.518, 9.873], [5.056, 4.433, 6.59], [8.067, 6.338, 12.941], [5.2, 1.655, 12.02], [13.87, 0.081, 12.189], [0.896, 9.354, 11.028], [8.076, 11.203, 8.861], [0.349, 0.768, 4.163], [1.992, 2.998, 11.134], [8.667, 3.625, 6.01], [7.489, 13.379, 5.98], [7.497, 9.299, 4.456], [13.711, 12.876, 1.298], [7.6, 0.823, 2.895], [1.403, 11.067, 8.013]], "Te": [[0.871, 8.925, 0.477], [1.183, 2.285, 0.54], [3.044, 13.655, 9.923], [3.571, 4.969, 0.11], [4.745, 8.774, 13.231], [4.118, 7.97, 3.085], [6.615, 1.914, 8.675], [6.051, 4.286, 3.189], [10.908, 0.546, 4.582], [0.583, 4.606, 7.96], [10.46, 13.814, 10.617], [10.775, 3.123, 9.13], [10.752, 8.14, 6.253], [12.269, 4.324, 5.073], [10.78, 9.676, 1.927], [11.653, 9.235, 12.663], [11.802, 11.018, 9.05], [2.186, 11.31, 3.616], [11.129, 3.135, 12.995], [9.677, 13.395, 0.333], [0.371, 7.916, 4.458], [1.923, 4.317, 3.972], [13.167, 5.556, 1.026], [4.842, 5.317, 10.311], [6.591, 11.332, 1.745], [3.002, 12.528, 13.765], [6.273, 12.341, 11.806], [13.565, 0.472, 7.871], [13.7, 5.89, 11.56], [4.875, 11.179, 6.227], [12.686, 11.582, 5.275], [9.879, 6.646, 9.962], [7.526, 3.055, 0.098], [7.149, 7.782, 7.857], [4.148, 0.57, 4.816], [9.067, 5.761, 2.349], [3.035, 7.508, 6.796]]}}, "notes_on_the_results": {"why_null": "Values of youngs_modulus_gpa, bulk_modulus_gpa and shear_modulus_gpa that aren't known to be sound are left out."}, "run_times": ["melt and quench on a learned NEP in LAMMPS, and an anneal on PET-MAD-S 1.6, 6 runs (100 atoms): 836 to 898 s each on 4 vCPUs (Intel Xeon).", "r²SCAN+rVV10 relaxation in our DFT code, 6 runs (100 atoms): 52 to 163 s each on 8 vCPUs (AMD EPYC, Intel Xeon).", "r²SCAN optical spectrum and HSE06 levels in our DFT code, 6 runs (100 atoms): 94 to 270 s each on 16 vCPUs (AMD EPYC, Intel Xeon)."]}